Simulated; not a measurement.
{"formula": "Ta4W3Pd", "space_group": "Pmmm", "property": "Bader charges", "method": {"name": "r²SCAN, with Bader's analysis of the density", "program": "our DFT code", "known_error": "In our tests on over 100 crystals, our DFT code's and VASP's mean charges of an element differed by 0.01 e in the median, and by about 0.3 e at most, in perchlorates, where our DFT code's match a calculation with all the electrons."}, "notes": ["Sites are numbered by element in the order of the structure's list, and are given only where an element's atoms differ by 0.05 e or more.", "A Bader charge is not an oxidation state: in a salt it's usually smaller, and in an alloy it also counts how the atoms share the space.", "Our own script averages the atoms' charges, and gives any maximum of the density on a bond between two like atoms of a non-metal or metalloid to those atoms.", "Electrons between the atoms, as in an electride, count as an atom's unless the density has a maximum there.", "The values leave out spin–orbit coupling."], "structure": {"cell": {"a": 3.247, "b": 4.567, "c": 9.028}, "sites": [["Ta", "1a", 0, 0, 0], ["Ta", "1c", 0, 0, 0.5], ["Ta", "2r", 0, 0.5, 0.2461], ["W", "1f", 0.5, 0.5, 0], ["W", "2s", 0.5, 0, 0.2555], ["Pd", "1h", 0.5, 0.5, 0.5]], "relaxed_in": "r²SCAN", "starting_structure": "a calculated one from the Alexandria database"}, "values": {"mean_charges_e": {"Ta": 0.84, "W": -0.72, "Pd": -1.19}, "charges_of_unlike_sites_e": {"Ta1": 0.76, "Ta2": 0.92, "Ta3": 0.83, "W1": -0.76, "W2": -0.7}, "mean_basin_volumes_Å3": {"Ta": 14.6, "W": 18.9, "Pd": 18.5}}, "ground_state": {"method": "r²SCAN", "program": "our DFT code", "energy_above_hull_meV_per_atom": 63, "magnetic_order": "none"}, "run_times": {"this_property": ["Our DFT code, r²SCAN single point with Bader charges (8 atoms, 640 k-points): 72 s on 4 vCPUs (Intel Xeon)."]}}